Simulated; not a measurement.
{"formula": "CoB", "space_group": "Pnma", "property": "an error bar on a formation energy", "method": {"name": "BEEF-vdW's ensemble, starting from the crystal as relaxed in r²SCAN", "program": "VASP 6.6.1", "settings": {"compare": "elements"}, "run_in": "BEEF-vdW", "as_run": ["Energies in BEEF-vdW, by VASP. Each spread is one standard deviation over its ensemble of functionals, with the structures and densities held.", "The crystal was relaxed again in BEEF-vdW, without spin, as its ground state had no moments, and its volume grew by 3.3%."], "by_quantity": ["formation energy: BEEF-vdW, with its ensemble's spread"], "in_general": "The crystal, its elements and competing phases are relaxed in BEEF-vdW, which has an ensemble of variants (Wellendorff et al., 2012). All variants are GGAs with the same dispersion, so their spread misses shared errors. Of our 124 nonmagnetic compounds, 65% had a measured enthalpy within one spread. BEEF-vdW's formation enthalpies averaged 0.18 eV per atom too shallow for insulators, 0.12 for carbides, nitrides and borides, and about right for intermetallics. VASP gives the energies, their parts, forces and stresses, and ASE makes the ensemble's members from the parts. Our own scripts step the structures to their minima, take differences between phases, and work out the members' spread and shares."}, "notes": ["Energies in BEEF-vdW, by VASP. Each spread is one standard deviation over its ensemble of functionals, with the structures and densities held.", "It wasn't set against any competing phase."], "values": {"formation_energy_in_BEEF-vdW_in_eV_per_atom": -0.339, "spread_of_the_formation_energy_over_BEEF-vdW's_ensemble_in_eV_per_atom": 0.107}, "structure": {"cell": {"a": 5.114, "b": 3.044, "c": 3.881}, "sites": [["Co", "4c", 0.1771, 0.25, 0.1275], ["B", "4c", 0.0323, 0.25, 0.6251]], "relaxed_in": "r²SCAN", "starting_structure": "a measured one from the Crystallography Open Database"}, "notes_on_the_results": {"notes": ["The crystal was relaxed again in BEEF-vdW, without spin, as its ground state had no moments, and its volume grew by 3.3%.", "Formation energy: −0.339 eV per atom, with a spread of 0.107, from ferromagnetic hcp Co (space group P6_3/mmc) and α-rhombohedral B (space group R-3m)."], "on_the_method": {"uncertainty_of_the_calculation": {"formation energy": "0.11 eV per atom"}}}, "run_times": {"this_calculation": ["VASP, BEEF-vdW single point, 2 runs (8 atoms): 16 s (72 k-points, light settings) and 59 s (756 k-points) on 16 vCPUs (AMD EPYC).", "The learned potential PET-OMat, finite-difference Hessian to precondition DFT's relaxation (8 atoms): 9 s on 4 vCPUs (Intel Xeon).", "VASP, BEEF-vdW relaxation (8 atoms, 320 k-points, 4 steps): 3.1 min on 16 vCPUs (AMD EPYC).", "VASP, BEEF-vdW single point with its error ensemble, 3 runs: from 36 s (12 atoms, 6×6×6 k-mesh) to 86 s (8 atoms, 756 k-points) on 16 vCPUs (AMD EPYC), summing to 3.1 min.", "Together these used 2.0 vCPU-hours."]}}